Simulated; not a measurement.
{"formula": "Zn4(P2S6)3", "space_group": "C2/m", "property": "Seebeck coefficient against doping and temperature", "of": {"carriers": "holes"}, "method": {"name": "Boltzmann equation at a constant relaxation time, on r²SCAN's bands with spin–orbit coupling and without rVV10", "program": "The DFT code and BoltzTraP2 26.3.1", "known_error": "In our only tests with gaps over 1 eV in r²SCAN, on three oxides and TiCoSb, whose gaps reach 2.2 eV, it fell short of all 14 measured coefficients, typically by a third. Our checks add no k-points between the lines that a note describes, so a value can occasionally be off by several times what they show, above all where many bands cross near an edge, as in a supercell."}, "notes": ["Each mass is that of one parabolic band with as many holes and the same conductivity or Seebeck coefficient.", "The values without an axis are for grains of all orientations side by side. In so low a symmetry the axes are the conductivity's principal ones, which are found anew at each doping and temperature.", "While one sign of carrier conducts, the coefficient depends on how the relaxation time changes with energy, and not on its length. The second set of values has scattering in proportion to the density of states, which in doped crystals missed measurements by more, nearly always falling short, and sometimes had the wrong sign.", "The highest power factor is sought among the dopings of 10¹⁷ to 10²¹ per cm³ that give the coefficient the carriers' own sign, and leave the Fermi level within 0.5 eV of the gap.", "Doping only moves the Fermi level in the static crystal's bands, which is crude at 10²¹ per cm³. Phonon drag and polarons are left out, and whether the crystal can be so doped or so heated isn't calculated.", "The remaining notes are on the crystal's structure and ground state.", "The gap in r²SCAN+rVV10 is typically 20 to 30% too narrow, by our tests."], "structure": {"cell": {"a": 18.169, "b": 10.608, "c": 6.531, "beta": 95.74}, "sites": [["Zn", "8j", 0.1255, 0.1738, 0.1751], ["P", "4i", 0.0241, 0, 0.8495], ["P", "4i", 0.2805, 0, 0.1228], ["P", "4i", 0.3751, 0, 0.7923], ["S", "4i", 0.0733, 0, 0.3441], ["S", "4i", 0.2583, 0, 0.7954], ["S", "4i", 0.3966, 0, 0.119], ["S", "8j", 0.0804, 0.1621, 0.829], ["S", "8j", 0.0842, 0.3498, 0.3419], ["S", "8j", 0.2474, 0.3383, 0.7469]], "relaxed_in": "r²SCAN+rVV10", "starting_structure": "a measured one from the Crystallography Open Database"}, "values": {"net_doping_per_cm3": [1e+18, 1e+19, 1e+20, 1e+21], "seebeck_coefficient_microvolt_per_K": {"300 K": [603, 405, 211, 49], "600 K": [672, 473, 276, 86], "900 K": [709, 511, 313, 119]}, "seebeck_coefficient_with_scattering_by_density_of_states_microvolt_per_K": {"300 K": [565, 368, 174, 41], "600 K": [640, 442, 245, 61], "900 K": [679, 481, 283, 87]}, "seebeck_coefficient_by_axis_microvolt_per_K": {"best conducting": {"300 K": [610, 412, 219, 57], "600 K": [678, 479, 282, 85], "900 K": [708, 510, 311, 110]}, "second": {"300 K": [575, 376, 179, -10], "600 K": [638, 439, 242, 81], "900 K": [706, 508, 313, 160]}, "third": {"300 K": [603, 405, 206, 15], "600 K": [666, 468, 270, 100], "900 K": [731, 533, 336, 159]}}, "conductivity_over_relaxation_time_1e18_per_ohm_m_s": {"300 K": [0.018, 0.18, 1.7, 12], "600 K": [0.013, 0.13, 1.3, 9.6], "900 K": [0.0099, 0.099, 0.96, 7.4]}, "conductivity_over_relaxation_time_by_axis_1e18_per_ohm_m_s": {"best conducting": {"300 K": [0.04, 0.4, 3.9, 31], "600 K": [0.032, 0.32, 3.1, 25], "900 K": [0.024, 0.24, 2.4, 18]}, "second": {"300 K": [0.0093, 0.093, 0.84, 2.9], "600 K": [0.0053, 0.053, 0.49, 2.6], "900 K": [0.0036, 0.035, 0.34, 2.4]}, "third": {"300 K": [0.0036, 0.036, 0.35, 1.8], "600 K": [0.0026, 0.026, 0.25, 1.6], "900 K": [0.002, 0.019, 0.19, 1.5]}}, "undoped_seebeck_coefficient_microvolt_per_K": {"900 K": 354}, "undoped_seebeck_coefficient_with_scattering_by_density_of_states_microvolt_per_K": {"900 K": 460}, "undoped_seebeck_coefficient_by_axis_microvolt_per_K": {"best conducting": {"900 K": 787}, "second": {"900 K": -740}, "third": {"900 K": 609}}, "undoped_conductivity_over_relaxation_time_1e18_per_ohm_m_s": {"900 K": 3e-05}, "undoped_conductivity_over_relaxation_time_by_axis_1e18_per_ohm_m_s": {"best conducting": {"900 K": 5.8e-05}, "second": {"900 K": 2.5e-05}, "third": {"900 K": 7.9e-06}}, "undoped_carriers_of_each_sign_per_cm3": {"900 K": 1900000000000000.0}, "fermi_level_below_the_valence_band_top_eV": {"300 K": [-0.12, -0.06, 0.0, 0.12], "600 K": [-0.3, -0.18, -0.06, 0.1], "900 K": [-0.5, -0.32, -0.14, 0.07]}, "conductivity_mass_in_electron_masses": {"300 K": [1.6, 1.6, 1.7, 2.4], "600 K": [2.1, 2.1, 2.2, 2.9], "900 K": [2.8, 2.9, 2.9, 3.8]}, "seebeck_mass_in_electron_masses": {"300 K": [2.3, 2.3, 2.3, 1.7], "600 K": [2.0, 2.0, 1.9, 1.5], "900 K": [1.8, 1.8, 1.7, 1.5]}, "highest_power_factor_over_relaxation_time_1e10_W_per_m_K2_s": {"300 K": 8.0, "600 K": 12, "900 K": 13}, "doping_at_that_power_factor_per_cm3": {"300 K": 2e+20, "600 K": 3e+20, "900 K": 4e+20}, "seebeck_coefficient_at_that_power_factor_microvolt_per_K": {"300 K": 166, "600 K": 182, "900 K": 192}, "gap_of_these_bands_eV": 1.99}, "ground_state": {"method": "r²SCAN+rVV10", "program": "dft", "energy_above_hull_meV_per_atom": 0, "magnetic_order": "none"}, "notes_on_the_results": {"notes": ["The bands have a gap of 1.99 eV, against a gap of 1.99 eV without spin–orbit coupling.", "Within 0.3 eV of their top, the valence bands have maxima at the zone-boundary point k = (1, 0, 0) (one valley) and at the zone-boundary point k = (0, 0, 0.5) (one valley, 0.20 eV lower). Here k is in the reciprocal axes of the conventional cell. Valleys with a barrier of under 15 meV between them count as one. Where two bands cross, the interpolation can make the crossing look like a valley.", "The sums count the calculated bands' states within 1.2 eV of the band edges, with BoltzTraP2's limit on the Fermi function's argument (fd._FD_XMAX) set to 60. For the second set, our script finds the mean squared velocity at each energy in bins of 0.005 meV, on up to eight randomly shifted k-meshes.", "BoltzTraP2 interpolated the bands from 941 k-points that symmetry leaves distinct, and misses further points near the edges by about 1 meV. The crystal's lattice planes lie up to 9.1 Å apart, so each k-point near a band edge was put on a line of 16 across the zone, at right angles to those planes. As a check, the sums were repeated with lines of half as many, with other random shifts. That changes the given tables of Seebeck coefficients and conductivities by 2% or less, with a coefficient's size taken as at least 86 μV/K and at most 500.", "The undoped values hang on the gap, and the coefficient above all on the assumption that electrons and holes have the same relaxation time. At 900 K they hold only for a perfect crystal, since a real one's defects can outnumber so few carriers. At 300 and 600 K so few carriers cross the gap that they aren't given."]}, "run_times": {"this_property": ["r²SCAN single point (28 atoms, 24 k-points): 19 s on 4 vCPUs (AMD EPYC).", "r²SCAN single point (28 atoms, 64 k-points): 10 s on 16 vCPUs (AMD EPYC).", "r²SCAN single point with band energies, 3 runs (28 atoms, 24 k-points): from 8 s (bands at 11 k-points) to 14 s (bands at 47 k-points) on 16 vCPUs (AMD EPYC), summing to 34 s.", "r²SCAN+SOC single point with band energies, 2 runs (28 atoms, 24 k-points): 34 s (bands at 23 k-points) and 99 s (bands at 112 k-points) on 16 vCPUs (AMD EPYC).", "r²SCAN+SOC single point with band energies, 4 runs (28 atoms, 24 k-points, bands at 210 k-points): 5.6 to 6.2 min each on 16 vCPUs (Intel Xeon), summing to 24 min.", "BoltzTraP2, band interpolation and Boltzmann transport, 2 runs (28 atoms, 17 bands): 17 s (483 irreducible k-points) and 19 s (941 irreducible k-points) on 4 vCPUs (Intel Xeon).", "BoltzTraP2, band interpolation and search for valleys (28 atoms, 17 bands, 107 irreducible k-points): 2 s on 4 vCPUs (Intel Xeon).", "Together these used 7.1 vCPU-hours."]}}